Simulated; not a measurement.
{"formula": "IrPdGa2", "space_group": "P4/mmm", "property": "Bader charges", "method": {"name": "r²SCAN, with Bader's analysis of the density", "program": "our DFT code", "known_error": "In our tests on over 100 crystals, our DFT code's and VASP's mean charges of an element differed by 0.01 e in the median, and by about 0.3 e at most, in perchlorates, where our DFT code's match a calculation with all the electrons."}, "notes": ["A Bader charge is not an oxidation state: in a salt it's usually smaller, and in an alloy it also counts how the atoms share the space.", "Our own script averages the atoms' charges, and gives any maximum of the density on a bond between two like atoms of a non-metal or metalloid to those atoms.", "Electrons between the atoms, as in an electride, count as an atom's unless the density has a maximum there.", "The values leave out spin–orbit coupling."], "structure": {"cell": {"a": 2.902, "c": 6.768}, "sites": [["Ir", "1a", 0, 0, 0], ["Pd", "1b", 0, 0, 0.5], ["Ga", "2h", 0.5, 0.5, 0.2416]], "relaxed_in": "r²SCAN", "starting_structure": "a calculated one from the Alexandria database"}, "values": {"mean_charges_e": {"Ir": -0.92, "Pd": -0.49, "Ga": 0.7}, "mean_basin_volumes_Å3": {"Ir": 18.1, "Pd": 16.6, "Ga": 11.1}}, "ground_state": {"method": "r²SCAN", "program": "our DFT code", "energy_above_hull_meV_per_atom": 46, "magnetic_order": "none"}, "run_times": {"this_property": ["Our DFT code, r²SCAN single point with Bader charges (4 atoms, 3,584 k-points): 19 s on 4 vCPUs (AMD EPYC)."]}}